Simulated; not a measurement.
{"formula": "EuH2SiO4", "space_group": "I-42d", "property": "band gap", "method": {"name": "HSE06, without phonons or spin–orbit coupling", "program": "our DFT code", "known_error": "In our tests on three rock-salt chalcogenides of divalent europium, HSE06's gap was 1 to 1.5 eV narrower than the measured one, and we have no test on its other compounds."}, "notes": ["With divalent europium this gap depends on the code: VASP's is usually about 0.3 eV narrower than our DFT code's.", "HSE06 with spin–orbit coupling isn't set up here for magnets.", "The remaining notes are on the crystal's structure and ground state.", "r²SCAN can make the volume of a compound of divalent Eu 5% too small.", "r²SCAN puts europium's filled 4f states too high, so the real gap may be much wider than r²SCAN's.", "r²SCAN can choose the wrong magnetic order, or give one to a crystal that really has none."], "caution": "The crystal's structure or ground state is in some doubt; see the notes after the results.", "structure": {"cell": {"a": 7.19, "c": 6.547}, "sites": [["Eu", "4a", 0, 0, 0], ["H", "8d", 0.3314, 0.25, 0.125], ["Si", "4b", 0, 0, 0.5], ["O", "16e", 0.083, 0.6651, 0.8962]], "relaxed_in": "r²SCAN", "starting_structure": "a calculated one, made by putting other elements into a structure from the Materials Project or the Crystallography Open Database and relaxing it with the learned potential PET-OMat"}, "values": {"band_gap_eV": 3.01, "gap_type": "direct", "valence_top_at": "Γ", "conduction_bottom_at": "Γ", "least_direct_gap_eV": 3.01, "band_gap_with_spin_orbit_eV": null}, "ground_state": {"method": "r²SCAN", "program": "our DFT code", "energy_above_hull_meV_per_atom": 40, "band_gap_eV": 0.82, "magnetic_order": "ferromagnetic"}, "notes_on_the_results": {"notes": ["Both edges belong to the majority spin.", "The remaining notes are on the crystal's structure and ground state.", "Another structure of this formula, one from OQMD in space group Fdd2, lies 11 meV per atom below the crystal."]}, "run_times": {"this_property": ["Our DFT code, HSE06 single point with band energies (16 atoms, 45 k-points, bands at 4 k-points, spin-polarised): 19 s on 16 vCPUs (AMD EPYC)."]}}